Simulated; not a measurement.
{"formula": "V3Ni2Ir3", "space_group": "Immm", "property": "relaxed structure and formation energy", "method": {"name": "r²SCAN", "program": "dft", "known_error": "On magnetic metals in our tests, it missed measured formation enthalpies by 0.08 eV per atom and volumes by 2% on average. Its competing phases and elements may have used any of our builds. Put on one zero, their energies agreed within 0.13 meV per atom in nine of ten, but about one magnetic run in fifty ended in another state."}, "notes": ["A learned potential took the relaxation's first steps, and DFT finished it. No distortion of lower symmetry was looked for, except any that an order of spins or orbitals brings, so the crystal may be unstable against one.", "The values with spin–orbit coupling rest on a further run, with no atom moved and the spins started along c. All the others leave it out.", "The hull is built from a list of measured and predicted phases of these elements, in the same method. Most of those were relaxed by a learned potential and then loosely by DFT, which in a few left the potential's cell as it was.", "In our tests the cohesive energies of 22 transition metals missed by 0.4 eV per atom on average, and a compound carries its elements' errors in proportion.", "The states at the Fermi level are averaged over about 0.1 eV.", "A label such as V1 counts that element's sites, in the structure's order.", "The formation energy is relative to bcc V, ferromagnetic fcc Ni and fcc Ir.", "Our list of phases has no other structure of this formula, so none was compared.", "r²SCAN can give a metal moments that are too large, or that the real one lacks, and can choose the wrong order."], "caution": "Some of these results are doubtful; see the notes after them.", "values": {"formation_energy_eV_per_atom": -0.4, "energy_above_hull_meV_per_atom": 70, "cohesive_energy_eV_per_atom": 5.99, "band_gap_eV": 0.0, "states_at_fermi_level_per_eV_per_atom": 0.85, "unenhanced_sommerfeld_coefficient_mJ_per_K2_per_mol_of_atoms": 2.0, "density_g_per_cm3": 13.64, "volume_Å3_per_atom": 12.89, "magnetic_order": "antiferromagnetic", "kind_of_order_is_decided_in_this_method": false, "net_moment_μB_per_formula_unit": 0.0, "formation_energy_with_spin_orbit_eV_per_atom": -0.4, "band_gap_with_spin_orbit_eV": 0.0, "states_at_fermi_level_with_spin_orbit_per_eV_per_atom": 0.87, "dimensions_of_bonding": 3, "is_polar": false, "nearest_neighbours_Å": {"V–Ni": 2.51, "Ni–Ir": 2.59, "V–Ir": 2.6}, "neighbours": {"V1": "8 Ir (4 at 2.60 and 4 at 2.66 Å) and 4 V at 2.77 Å [cuboctahedron]", "V2": "4 Ni (2 at 2.51 and 2 at 2.61 Å), 6 Ir (4 at 2.60 and 2 at 2.71 Å) and 2 V at 2.77 Å [cuboctahedron]", "Ni": "4 V (2 at 2.51 and 2 at 2.61 Å), 4 Ir (2 at 2.59 and 2 at 2.62 Å) and 4 Ni at 2.60 Å [cuboctahedron]", "Ir1": "8 V (4 at 2.60 and 4 at 2.71 Å) and 4 Ir at 2.72 Å [cuboctahedron]", "Ir2": "4 Ni (2 at 2.59 and 2 at 2.62 Å), 6 V (4 at 2.60 and 2 at 2.66 Å) and 2 Ir at 2.72 Å [cuboctahedron]"}, "lowest_mixture_of_other_formulas": [{"formula": "VIr", "space_group": "Cmmm", "share_of_atoms": 0.5, "formation_energy_eV_per_atom": -0.605, "structure_is_from": "the Materials Project"}, {"formula": "VNi3", "space_group": "I4/mmm", "share_of_atoms": 0.333, "formation_energy_eV_per_atom": -0.223, "structure_is_from": "the Materials Project"}, {"formula": "VIr3", "space_group": "P6_3/mmc", "share_of_atoms": 0.167, "formation_energy_eV_per_atom": -0.554, "structure_is_from": "the Materials Project"}], "energy_above_that_mixture_meV_per_atom": 70}, "structure": {"cell": {"a": 3.589, "b": 3.763, "c": 15.271}, "sites": [["V", "2a", 0, 0, 0], ["V", "4j", 0.5, 0, 0.3667], ["Ni", "4i", 0, 0, 0.2514], ["Ir", "2c", 0.5, 0.5, 0], ["Ir", "4j", 0.5, 0, 0.1289]], "relaxed_in": "r²SCAN", "before_relaxation": {"source": "a calculated one from the Alexandria database", "space_group": "Immm", "cell": {"a": 3.662, "b": 3.766, "c": 15.27}, "sites": [["V", "2a", 0, 0, 0], ["V", "4j", 0.5, 0, 0.3712], ["Ni", "4i", 0, 0, 0.2509], ["Ir", "2c", 0.5, 0.5, 0], ["Ir", "4j", 0.5, 0, 0.1297]]}}, "notes_on_the_results": {"notes": ["The VIr₃ in the mixture lies 19 meV per atom below a measured form, which is in space group Pm-3m (COD 1538096).", "The magnetic order is undecided, since the lowest states are too close to rank with confidence."]}, "run_times": {"relaxation_and_ground_state": ["The learned potential PET-OMat, first guess at the structure, which DFT may not use (8 atoms): 9 s on 4 vCPUs (AMD EPYC).", "r²SCAN single point, 9 runs (8 atoms): from 10 s (320 k-points, light settings) to 35 s (320 k-points, spin-polarised, light settings) on 4 vCPUs (AMD EPYC), summing to 3.0 min.", "r²SCAN single point, 11 runs (spin-polarised): from 13 s (16 atoms, 160 k-points, light settings) to 65 s (32 atoms, 120 k-points, light settings) on 16 vCPUs (AMD EPYC), summing to 5.2 min.", "r²SCAN relaxation (8 atoms, 384 k-points, spin-polarised, 9 steps): 26 s on 16 vCPUs (AMD EPYC).", "r²SCAN single point (16 atoms, 200 k-points, spin-polarised, light settings): 38 s on 16 vCPUs (AMD EPYC).", "r²SCAN single point with band energies (16 atoms, 512 k-points, bands at 212 k-points, spin-polarised): 63 s on 16 vCPUs (AMD EPYC).", "r²SCAN single point with density of states (16 atoms, 98 k-points, 784-point k-mesh for the density of states, spin-polarised): 20 s on 16 vCPUs (AMD EPYC).", "r²SCAN+SOC single point with density of states (16 atoms, 98 k-points, 784-point k-mesh for the density of states): 1.9 min on 16 vCPUs (AMD EPYC).", "Together these used 2.8 vCPU-hours."]}}